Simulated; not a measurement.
{"formula": "LiCa2Pd3", "space_group": "R-3m", "property": "orbital make-up of the electronic states", "method": {"name": "r²SCAN, with Löwdin's projections of the states", "program": "our DFT code", "known_error": "In our tests on 61 crystals, our DFT code and VASP agreed within 0.05 eV on a centre and 1 point on a share nine times in ten, but another choice of orbitals often changes a share by 10 to 60% of itself, and typically moves a centre by 0.1 eV, or by 0.3 for an early metal's d and 0.7 for a metal's p."}, "notes": ["Our DFT code projects the states on free atoms' orbitals, made orthogonal by Löwdin's method, and our own script averages over energy, so counts and shares are approximate.", "A shell's centre is the mean energy of the middle 80% of its filled states, over all its element's atoms, and its marks are the means around their 10% and 90% points. Its count includes its share of the bonds, so a formally empty shell has one too.", "Energies are from the Fermi level, and states are counted down to −12 eV. A shell may have gaps between its marks, so its centre is a mean and needn't be a level. Weight in a distant band can pull a mark far out, and the centre too.", "Densities of states are of both spins, and are converged to about 5%, except beside narrow peaks and in dips. Those at the Fermi level are averaged over about 0.1 eV, so beside a steep edge they take in its tail.", "The empty d shell of Ca is projected on for the shares, and not for the counts.", "The d shell of Ca is wide enough to take in part of the neighbours' states, so its weight at the Fermi level can be too high."], "caution": "Some of these results are doubtful; see the notes after them.", "structure": {"cell": {"a": 5.586, "c": 12.399}, "sites": [["Li", "3a", 0, 0, 0], ["Ca", "6c", 0, 0, 0.374], ["Pd", "9d", 0.5, 0, 0.5]], "relaxed_in": "r²SCAN", "starting_structure": "a calculated one from the Alexandria database"}, "values": {"filled_shells": {"Pd 4d": {"electrons_per_atom": 9.6, "centre_eV": -2.8, "lower_mark_eV": -3.9, "upper_mark_eV": -1.6}}, "states_at_the_fermi_level_per_eV_per_atom": 0.38, "mean_states_per_eV_per_atom_in_ranges_from_the_fermi_level": {"−1.5 to 0 eV": 0.37, "−0.3 to 0 eV": 0.4, "0 to 0.3 eV": 0.31, "0 to 1.5 eV": 0.4}, "shares_at_the_fermi_level_percent": {"Ca 3d": 33, "Pd 4d": 20, "the rest": 48}, "states_at_the_fermi_level_per_eV_per_atom_of_its_element": {"Ca 3d": 0.37, "Pd 4d": 0.15}}, "ground_state": {"method": "r²SCAN", "program": "our DFT code", "energy_above_hull_meV_per_atom": 0, "magnetic_order": "none"}, "notes_on_the_results": {"notes": ["Within 1.5 eV of the Fermi level the density of states, per eV and atom and averaged over about 0.1 eV, is highest (0.94) at the lower end of that range. Within 1.5 eV of the Fermi level it is lowest (0.23) at −0.75 eV.", "The rest of the states lies in shells that aren't named, such as most elements' outer s, or in no orbital, as between the atoms. At the Fermi level it is so large that the named shells are a poor description. Most metals' empty p shells aren't projected on, so their neighbours' counts and shares take in part of that weight."]}, "run_times": {"this_property": ["Our DFT code, r²SCAN single point with density of states, 2 runs (6 atoms, 8×8×8 k-mesh, 15×15×15 k-mesh for the density of states): 10 to 16 s each on 16 vCPUs (Intel Xeon).", "Of these, the runs added for the analysis of the shells (methods run: r²SCAN) used 4.3 vCPU-minutes.", "Of these, the runs added for the analysis of the Fermi level (methods run: r²SCAN) used 2.7 vCPU-minutes.", "A calculation may also rest on runs that weren't added for it."]}}